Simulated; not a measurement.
{"formula": "Ba3Cu2O5", "space_group": "Immm", "property": "magnetic ground state among collinear orders", "method": {"name": "r²SCAN", "program": "dft", "known_error": "On insulators without a U in our tests, it told rightly whether a magnet has a net moment or is an antiferromagnet in 124 of 135, missed measured ordered moments by 0.4 μB on average, and gave an order to 9 of 22 that really have none."}, "notes": ["The moments are spins alone, and a site's is that within a sphere whose radius is about 0.4 of its atom's shortest bond.", "A label such as O2 counts that element's sites, in the structure's order."], "caution": "Some of these results are doubtful; see the notes after them.", "structure": {"cell": {"a": 3.806, "b": 4.063, "c": 21.002}, "sites": [["Ba", "2a", 0, 0, 0], ["Ba", "4i", 0, 0, 0.1845], ["Cu", "4i", 0, 0, 0.4065], ["O", "2c", 0.5, 0.5, 0], ["O", "4i", 0, 0, 0.3147], ["O", "4j", 0.5, 0, 0.095]], "relaxed_in": "r²SCAN", "starting_structure": "a calculated one, made by putting other elements into a structure from the Materials Project or the Crystallography Open Database and relaxing it with the learned potential PET-OMat"}, "values": {"magnetic_order": "antiferromagnetic", "kind_of_order_is_decided_in_this_method": true, "net_moment_μB_per_formula_unit": 0.0, "site_moments_μB": {"Cu": [0.44, -0.44], "O2": [0.07, -0.07]}, "list_of_orders": [{"order": "the ground state's order (spins opposed in all of the Cu–Cu pairs at 3.81 Å, all at 3.91 Å and all at 4.08 Å)", "energy_meV_per_magnetic_atom": -53}, {"order": "spins opposed in none of the Cu–Cu pairs at 3.81 Å, all at 3.91 Å and all at 4.08 Å", "energy_meV_per_magnetic_atom": -52}, {"order": "spins opposed in all of the Cu–Cu pairs at 3.81 Å, none at 3.91 Å and all at 4.08 Å", "energy_meV_per_magnetic_atom": -25}, {"order": "spins opposed in none of the Cu–Cu pairs at 3.81 Å, none at 3.91 Å and all at 4.08 Å", "energy_meV_per_magnetic_atom": -24}, {"order": "no moments", "energy_meV_per_magnetic_atom": 0}]}, "ground_state": {"method": "r²SCAN", "program": "dft", "energy_above_hull_meV_per_atom": 26}, "notes_on_the_results": {"notes": ["By their coarse meshes of k-points, the list's energies can be several meV off.", "Spins are opposed in all of the Cu–Cu pairs at 3.81 Å and in all at 3.93 Å. The pairs that O bridges at over 140° are Cu–O–Cu at 3.93 Å (180°) and 4.06 Å (178°), all opposed.", "This is the lowest state found from 11 collinear starts. The list's distances and energies, per Cu, are from rougher runs with fewer k-points, on the structure relaxed from parallel spins. With the two compared states relaxed and with the full k-points, this state lies 70 meV per Cu below the state without moments. The list leaves out further states, from −3.2 up. In the list, the state at 0 is a metal.", "Without a U, the gap in r²SCAN of a compound with moments on an open d shell can be several times too narrow."]}}